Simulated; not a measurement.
{"formula": "BaAu2SbSe4", "space_group": "I222", "property": "Mössbauer parameters", "of": {"nucleus": "121Sb"}, "method": {"name": "r²SCAN+rVV10", "program": "dft", "known_error": "In our tests its isomer shifts missed 16 measured ones by 0.5 mm/s on average, and its quadrupole couplings missed 83 measured ones of various elements, three of them Sb's, by 10% in the median."}, "notes": ["The parameters are for atoms at rest. Velocities are for the γ ray of 37.13 keV. The coupling is eQVzz, for the ground level's tabulated quadrupole moment Q of −543 mb (Stone, IAEA, INDC(NDS)-0833, 2021).", "The hyperfine field rests on the calculated magnetic order, leaves out its orbital and dipolar parts, and isn't given as a value. At Sb in Pd₂MnSb it was 15% too large (Phys. Rev. C 13, OSTI 7362589).", "The isomer shift is against InSb, from the density at the nucleus by a straight line that is fitted to the measured shifts of 16 sites. In our tests that line put InSb itself at +0.47 mm/s, and not at zero. How well it ranks similar crystals hasn't been tested.", "Spin–orbit coupling is left out, which can move the gradients at and beside Au and Sb. In our tests it moved some heavy elements' by next to nothing, and Bi's in Bi₂Se₃ by over half.", "The gradients are those of the magnetic state, whose order, uneven filling of the orbitals or slight distortion can give a site a gradient or an asymmetry that the structure's symmetry forbids."], "caution": "The crystal's structure or ground state is in some doubt; see the notes after the results.", "structure": {"cell": {"a": 6.837, "b": 8.07, "c": 8.426}, "sites": [["Ba", "2a", 0, 0, 0], ["Au", "4j", 0, 0.5, 0.1752], ["Sb", "2c", 0, 0, 0.5], ["Se", "8k", 0.2205, 0.189, 0.3133]], "relaxed_in": "r²SCAN+rVV10", "starting_structure": "a calculated one from the Alexandria database"}, "values": {"sites": {"Sb": {"isomer_shift_mm_per_s": -4.77, "quadrupole_coupling_mm_per_s": -0.77, "Vzz_1e21_V_per_m2": 1.76, "asymmetry": 0.66, "Vzz_axis": "along a", "contact_hyperfine_field_T": null}}}, "ground_state": {"method": "r²SCAN+rVV10", "program": "dft", "energy_above_hull_meV_per_atom": 120, "magnetic_order": "ferromagnetic", "kind_of_order_is_decided_in_this_method": false}, "notes_on_the_results": {"notes": ["At Sb the calculation gives a contact hyperfine field of +281.0 T, counted as positive along the crystal's net spin moment.", "By Löwdin's projections, Sb's valence shell holds 1.77 s and 2.51 p electrons, of which the p orbital along the axis of Vzz holds 0.83 electrons, and the two across it 0.84 each on average. These counts move charge from anions to cations, so they compare only between sites with like neighbours, and to about 0.03 electron. In our tests an imbalance of under 0.2 electron followed the gradient poorly. In a few test crystals an s electron was worth about −19 mm/s of shift, and a p electron +1.", "The remaining notes are on the crystal's structure and ground state.", "The magnetic order is undecided, since no order with opposed spins was tried. DFT often gives a metal weak moments that the real one lacks, so this one's may not be real.", "Spin–orbit coupling takes the ground state's density of states at the Fermi level from 0.32 to 0.66 per eV per atom. So large a change may come from a sharp peak, and is then unreliable."]}, "run_times": {"this_property": ["r²SCAN+rVV10 single point with electric field gradients, 2 runs (8 atoms, spin-polarised): 87 s (768 k-points) and 2.8 min (12×12×12 k-mesh) on 16 vCPUs (AMD EPYC).", "r²SCAN+rVV10 single point (8 atoms, 360 k-points, spin-polarised): 66 s on 16 vCPUs (AMD EPYC).", "Together these used 86 vCPU-minutes."]}}